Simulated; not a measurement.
{"formula": "Mg4HgS5", "space_group": "R3m", "property": "pair of antisites", "of": {"defect": "Hg and Mg on each other's sites", "charge": 0}, "method": {"name": "r²SCAN supercell, relaxed in a fixed cell", "program": "dft", "known_error": "It wasn't checked against measurement; in our tests larger cells changed it by up to 0.52 eV, and may change it by more where the two atoms aren't neighbours or leave their sites."}, "notes": ["Two nearby atoms of unlike elements, from among Hg and Mg, were exchanged in a supercell of 70 atoms that repeats every 10.7 Å, and all atoms were relaxed in the fixed cell.", "Only the neutral defect was calculated, though in a crystal with a gap a charged one may cost less.", "An element's sites are numbered in the order in which the structure lists them.", "The values leave out spin–orbit coupling.", "The remaining notes are on the crystal's structure and ground state.", "The gap in r²SCAN is typically 20 to 30% too narrow, by our tests."], "structure": {"cell": {"a": 4.044, "c": 49.432}, "sites": [["Mg", "3a", 0, 0, 0], ["Mg", "3a", 0, 0, 0.1969], ["Mg", "3a", 0, 0, 0.3988], ["Mg", "3a", 0, 0, 0.7978], ["Hg", "3a", 0, 0, 0.597], ["S", "3a", 0, 0, 0.1472], ["S", "3a", 0, 0, 0.3492], ["S", "3a", 0, 0, 0.5454], ["S", "3a", 0, 0, 0.7482], ["S", "3a", 0, 0, 0.9505]], "relaxed_in": "r²SCAN", "starting_structure": "a calculated one from the Alexandria database"}, "values": {"energy_to_exchange_two_nearby_atoms_eV": -0.11}, "ground_state": {"method": "r²SCAN", "program": "dft", "energy_above_hull_meV_per_atom": 38, "magnetic_order": "none"}, "notes_on_the_results": {"notes": ["The cheapest pair is Hg–Mg3 (7.08 Å), whose exchange takes −0.11 eV. Since that is below zero, the crystal is lower with some atoms exchanged than in this order.", "The mean distance to the atoms that were nearest to each site goes from 2.54 to 2.43 Å with Mg on Hg's site (4 S) and from 2.46 to 2.57 Å with Hg on Mg3's site (4 S).", "The crystal's gap in r²SCAN is 1.72 eV, and the swap leaves no level deep in it, and no free electrons or holes.", "A learned potential (PET-OMat) gave DFT its first guesses, and found no other low minimum by pushing the atoms around this pair, leaving aside any in which it goes back. Also relaxed: Hg–Mg4 (6.95 Å), at the same energy; Hg–Mg1 (4.16 Å), 0.01 eV higher; Hg–Mg2 (4.04 Å), 0.03 eV higher."]}, "run_times": {"this_property": ["The learned potential PET-OMat, relaxations of a supercell with an antisite pair (70 atoms, 4 defect positions): 24 s on 16 vCPUs (Intel Xeon).", "r²SCAN relaxation in a fixed cell, 5 runs (70 atoms, 4 k-points, 4 steps): 21 to 27 s each on 16 vCPUs, summing to 2.0 min.", "r²SCAN single point, 12 runs (70 atoms): from 15 s (4 k-points, spin-polarised) to 58 s (12 k-points) on 16 vCPUs, summing to 6.9 min.", "r²SCAN single point, 2 runs (10 atoms): 16 s (28 k-points) and 19 s (84 k-points) on 4 vCPUs (Intel Xeon).", "Together these used 2.5 vCPU-hours.", "Its runs, timed or not, include those on the perfect crystal."]}}